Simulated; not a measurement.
{"material": "amorphous SiO₂/largely crystalline HfO₂ with an oxide layer of 50% Li and 50% Sc", "family": "dipole layers between amorphous silica and largely crystalline hafnia", "design": {"dopant": "Sc", "codopant": "Li", "share": 50}, "added_cations_1e14_per_cm2": {"Li": 3.63, "Sc": 3.63}, "method": "Learned potentials made this structure. NEP89 quenched the two films, and PET-MAD relaxed them, and then, with every mass set to 25 u, melted the middle of the stack at 5000 K, held it at 3200 K for 4.5 ps, cooled it to 1400 K in 9 ps and then to 100 K, and relaxed it. r²SCAN at 500 eV (PAW, Γ point, dipole correction) then relaxed it for up to 12 steps, towards 0.12 eV/Å. Atoms tagged 0 stayed where the potentials put them, and those tagged 2 moved as one body. The undoped stacks' and crystalline oxides' values were calculated beforehand in the DFT code, with the same PAW files. A threshold shift is the vacuum step of a blank, which is the same stack with a layer of HfO₂, less this stack's.", "check_against_measurements": "This method missed its check: for six elements, differences between mean shifts were 0.32 V off, where 0.25 was allowed and predicting no change gives 0.44. That supports a large change's direction, and not its size. The other quantities are unchecked. No measured shift was compared for Li. Measured with Sc alone, in other stacks: −0.05 V for a whole film of its oxide, with fixed charge taken out (Adachi et al., ECS Transactions 11(4), 157, 2007).", "limits": "There is no silicon channel, gate metal or fixed charge, and the layer was put at the interface by hand. The potentials have no explicit long-range electrostatics. PET-MAD's energies favour large dipoles more than r²SCAN's do, so it probably exaggerates differences between layers. The slab's free faces can set its gap. The melt's height is fixed by an assumed volume for each oxide, which the added thickness mostly repeats.", "note": "This is one small glass. Its step scatters from glass to glass by 0.6 to 1.2 V, depending on the layer, so only the mean of many is a prediction. A state's shares are as the DFT code divides it among the atoms, and another division would give other shares.", "zero_of_the_shifts": "The blank only adds HfO₂ to HfO₂, which should shift nothing, yet its vacuum step lies 0.26 ± 0.05 V from that of the stack with no layer, for an unknown cause. So the zero of these shifts is unsure by about that much, and those from the blank were mostly more negative than the measured ones.", "threshold_shift_of_all_cells_V": {"mean": -0.654, "standard_error": 0.082, "cells": 128, "mean_from_the_stack_with_no_layer": -0.389}, "r2SCAN": {"vacuum_step_hafnia_less_silica_eV": -1.577, "slab_gap_eV": 3.403, "highest_filled_state_shares": {"O": 0.93, "Si": 0.05, "Hf": 0.0, "Li": 0.02, "Sc": 0.0}, "lowest_empty_state_shares": {"O": 0.39, "Si": 0.0, "Hf": 0.57, "Li": 0.0, "Sc": 0.03}, "threshold_shift_V": 0.561, "largest_force_left_eV_per_angstrom": 0.107, "dopants": {"Li": {"effective_coordination_number": 3.03, "oxygen_bond_angstrom": 1.923, "share_of_its_oxygens_on_Si": 0.67, "share_of_its_oxygens_on_Hf": 0.33}, "Sc": {"effective_coordination_number": 5.17, "oxygen_bond_angstrom": 2.089, "share_of_its_oxygens_on_Si": 0.37, "share_of_its_oxygens_on_Hf": 0.74}}, "Si_O_Si_bridges": 42, "oxygens_on_one_Si": 12, "O_O_bonds": 0}, "structure_from_the_learned_potentials": {"cell_angstrom": [10.5, 10.5, 28.0], "elements": "O Si O O O Si Si Si Si O O Si O O O O Si O O O O O O Si O Si O O O O O Si O O O O Si O O Si O O Si O Si Si O O O Si Si Si Si O Si Si O Si O O O Si Si O O O O O O O O O O Hf O O O Hf Hf Hf O O O Hf O O O O Hf Hf Hf Hf O Hf Hf O O O O O Hf Hf O O O Hf Hf Hf O O O O O O O Hf O O O O O O O Hf O O Hf Hf Hf O O Hf O O O O Hf O O O O O O Hf Li O O O Li Li O Sc O O Sc O Sc O Li Sc", "tags": "1001110111111100000110001101011101111010101110000101000111010000011100012222111221212111111121221122212122212222111211122112121221112211221122121111111111111111", "positions_angstrom": [[3.459, 1.828, 12.849], [4.524, 10.298, 5.76], [1.972, 4.996, 6.306], [3.151, 0.032, 9.562], [2.432, 5.578, 10.601], [3.623, 3.223, 12.055], [3.104, 3.962, 6.876], [10.314, 7.281, 12.313], [7.964, 8.749, 12.363], [1.408, 8.604, 9.758], [7.214, 8.415, 10.988], [1.981, 9.945, 10.565], [2.79, 9.545, 11.859], [7.21, 4.726, 10.789], [4.598, 0.019, 7.398], [3.506, 0.895, 5.097], [0.924, 6.164, 6.771], [7.426, 4.479, 6.153], [9.435, 8.549, 8.47], [0.605, 5.9, 12.589], [8.974, 9.972, 12.066], [1.912, 10.171, 6.702], [0.801, 6.593, 8.34], [9.848, 1.529, 6.104], [0.608, 8.511, 13.018], [6.192, 7.576, 10.087], [3.828, 8.836, 5.536], [9.354, 2.062, 11.588], [4.62, 3.964, 6.209], [2.523, 4.17, 12.789], [3.239, 3.052, 10.502], [0.105, 7.76, 9.292], [3.237, 8.404, 8.055], [5.06, 3.972, 12.111], [5.053, 3.447, 15.443], [3.001, 4.359, 16.942], [2.383, 1.349, 13.984], [7.57, 10.186, 7.353], [5.365, 6.508, 11.01], [2.565, 8.672, 6.58], [0.659, 0.347, 10.707], [9.697, 3.078, 6.511], [6.033, 5.239, 11.861], [2.858, 10.428, 14.577], [2.191, 5.651, 12.25], [2.15, 1.126, 5.98], [9.974, 0.565, 7.417], [9.91, 5.659, 6.387], [6.497, 2.114, 6.74], [2.363, 4.154, 9.663], [7.138, 0.727, 6.17], [9.566, 0.612, 11.022], [8.919, 4.444, 6.859], [8.658, 4.427, 8.478], [4.135, 9.626, 8.683], [7.254, 5.012, 9.182], [5.274, 8.745, 9.423], [3.587, 3.216, 15.958], [6.092, 4.233, 8.355], [5.392, 8.269, 15.514], [2.488, 2.455, 6.876], [8.942, 10.105, 8.236], [6.124, 3.7, 6.812], [1.508, 7.546, 6.097], [8.492, 1.073, 5.325], [7.001, 6.635, 9.006], [8.724, 0.311, 9.652], [10.025, 7.223, 10.683], [3.309, 4.565, 8.341], [6.03, 0.002, 5.224], [0.724, 1.404, 5.247], [0.9, 3.743, 9.349], [3.596, 2.657, 21.085], [5.347, 3.774, 21.366], [0.1, 5.184, 20.885], [5.34, 5.145, 22.835], [1.822, 4.297, 19.221], [7.259, 0.006, 18.836], [6.945, 5.196, 18.564], [7.099, 1.191, 22.476], [7.097, 10.434, 20.894], [8.408, 7.922, 15.591], [1.846, 10.394, 22.848], [5.897, 2.122, 16.766], [7.094, 7.908, 21.077], [1.945, 1.356, 19.002], [1.839, 9.301, 19.176], [0.108, 9.455, 17.067], [6.777, 6.983, 14.886], [1.908, 8.275, 17.267], [5.242, 7.949, 17.61], [10.374, 5.346, 18.803], [3.585, 5.185, 20.885], [8.964, 2.614, 17.713], [8.85, 3.772, 21.369], [8.843, 5.147, 22.836], [0.126, 1.541, 17.234], [5.245, 3.98, 19.098], [8.852, 10.395, 22.846], [5.347, 10.395, 22.849], [5.344, 9.025, 21.376], [3.706, 5.237, 18.762], [3.594, 10.433, 20.892], [2.362, 2.609, 15.105], [0.099, 2.658, 21.087], [3.59, 6.436, 22.47], [1.847, 3.775, 21.373], [0.194, 0.151, 18.772], [0.098, 10.435, 20.888], [0.093, 7.909, 21.08], [5.35, 2.338, 22.896], [1.839, 7.588, 22.9], [5.812, 0.685, 15.397], [5.34, 9.281, 19.268], [10.439, 4.044, 17.312], [3.598, 1.188, 22.476], [5.595, 1.212, 18.612], [5.417, 6.493, 19.049], [9.015, 0.189, 14.759], [1.85, 2.337, 22.903], [5.345, 7.585, 22.898], [3.699, 9.509, 17.278], [7.106, 9.078, 17.398], [7.092, 6.438, 22.465], [8.764, 3.982, 19.271], [7.09, 5.184, 20.881], [3.714, 0.331, 18.783], [8.845, 9.026, 21.372], [0.099, 1.186, 22.476], [6.518, 5.786, 13.301], [3.739, 1.967, 17.118], [7.371, 9.943, 15.432], [7.101, 2.659, 21.082], [8.84, 7.588, 22.897], [8.923, 1.282, 19.21], [3.389, 6.931, 17.677], [1.843, 9.026, 21.373], [3.592, 7.908, 21.086], [8.599, 6.397, 18.576], [3.123, 6.748, 12.915], [1.844, 5.146, 22.847], [8.848, 2.338, 22.903], [8.98, 9.239, 19.218], [0.093, 6.44, 22.47], [4.341, 10.05, 15.54], [6.435, 6.255, 16.761], [7.256, 3.635, 17.172], [0.82, 1.072, 13.726], [9.917, 3.356, 10.295], [2.687, 6.993, 9.333], [0.5, 6.948, 17.857], [9.106, 8.022, 17.513], [1.692, 8.286, 15.345], [7.715, 1.065, 17.012], [0.309, 9.857, 14.741], [8.789, 7.406, 12.856], [2.661, 8.539, 13.516], [6.948, 8.956, 13.607], [9.605, 1.711, 13.42], [1.62, 2.835, 17.654]]}, "structure_after_r2SCAN": {"cell_angstrom": [10.5, 10.5, 28.0], "elements": "O Si O O O Si Si Si Si O O Si O O O O Si O O O O O O Si O Si O O O O O Si O O O O Si O O Si O O Si O Si Si O O O Si Si Si Si O Si Si O Si O O O Si Si O O O O O O O O O O Hf O O O Hf Hf Hf O O O Hf O O O O Hf Hf Hf Hf O Hf Hf O O O O O Hf Hf O O O Hf Hf Hf O O O O O O O Hf O O O O O O O Hf O O Hf Hf Hf O O Hf O O O O Hf O O O O O O Hf Li O O O Li Li O Sc O O Sc O Sc O Li Sc", "tags": "1001110111111100000110001101011101111010101110000101000111010000011100012222111221212111111121221122212122212222111211122112121221112211221122121111111111111111", "positions_angstrom": [[3.576, 1.748, 12.796], [4.524, 10.298, 5.76], [1.972, 4.996, 6.306], [3.158, 0.037, 9.559], [2.455, 5.527, 10.6], [3.667, 3.158, 12.009], [3.104, 3.962, 6.876], [10.37, 7.229, 12.312], [8.031, 8.697, 12.348], [1.409, 8.605, 9.737], [7.232, 8.385, 10.997], [1.996, 9.927, 10.548], [2.815, 9.466, 11.818], [7.227, 4.709, 10.77], [4.598, 0.019, 7.398], [3.506, 0.895, 5.097], [0.924, 6.164, 6.771], [7.426, 4.479, 6.153], [9.435, 8.549, 8.47], [0.633, 5.828, 12.576], [9.051, 9.903, 12.041], [1.912, 10.171, 6.702], [0.801, 6.593, 8.34], [9.848, 1.529, 6.104], [0.691, 8.423, 13.042], [6.201, 7.568, 10.086], [3.828, 8.836, 5.536], [9.388, 2.017, 11.629], [4.62, 3.964, 6.209], [2.528, 4.059, 12.751], [3.265, 3.004, 10.461], [0.11, 7.758, 9.285], [3.237, 8.404, 8.055], [5.081, 3.948, 12.082], [5.286, 3.307, 15.42], [3.249, 4.251, 16.926], [2.54, 1.259, 13.961], [7.57, 10.186, 7.353], [5.38, 6.49, 11.006], [2.565, 8.672, 6.58], [0.692, 0.344, 10.712], [9.697, 3.078, 6.511], [6.056, 5.214, 11.84], [3.007, 10.328, 14.542], [2.213, 5.555, 12.241], [2.15, 1.126, 5.98], [9.974, 0.565, 7.417], [9.91, 5.659, 6.387], [6.497, 2.114, 6.74], [2.372, 4.117, 9.652], [7.138, 0.727, 6.17], [9.597, 0.583, 11.022], [8.919, 4.444, 6.859], [8.658, 4.427, 8.478], [4.135, 9.626, 8.683], [7.259, 5.01, 9.171], [5.273, 8.736, 9.43], [3.82, 3.098, 15.946], [6.092, 4.233, 8.355], [5.592, 8.131, 15.527], [2.488, 2.455, 6.876], [8.942, 10.105, 8.236], [6.124, 3.7, 6.812], [1.508, 7.546, 6.097], [8.492, 1.073, 5.325], [7.009, 6.632, 9.0], [8.74, 0.306, 9.658], [10.067, 7.209, 10.687], [3.309, 4.565, 8.341], [6.03, 0.002, 5.224], [0.724, 1.404, 5.247], [0.902, 3.72, 9.353], [3.846, 2.532, 21.069], [5.596, 3.648, 21.35], [0.349, 5.058, 20.868], [5.59, 5.019, 22.819], [2.07, 4.161, 19.209], [7.499, -0.118, 18.823], [7.197, 5.073, 18.532], [7.349, 1.065, 22.46], [7.347, 10.309, 20.878], [8.615, 7.832, 15.564], [2.095, 10.269, 22.832], [6.124, 1.998, 16.764], [7.344, 7.782, 21.061], [2.185, 1.226, 18.989], [2.075, 9.166, 19.161], [0.34, 9.335, 17.047], [6.976, 6.883, 14.864], [2.141, 8.144, 17.242], [5.473, 7.824, 17.606], [10.626, 5.216, 18.781], [3.834, 5.059, 20.869], [9.208, 2.484, 17.704], [9.1, 3.647, 21.353], [9.093, 5.022, 22.82], [0.368, 1.405, 17.226], [5.492, 3.851, 19.083], [9.102, 10.27, 22.83], [5.597, 10.27, 22.833], [5.594, 8.9, 21.36], [3.954, 5.106, 18.745], [3.843, 10.308, 20.876], [2.588, 2.495, 15.102], [0.349, 2.532, 21.071], [3.84, 6.31, 22.454], [2.097, 3.65, 21.357], [0.436, 0.016, 18.759], [0.348, 10.31, 20.872], [0.342, 7.784, 21.064], [5.6, 2.212, 22.88], [2.089, 7.463, 22.884], [5.988, 0.534, 15.441], [5.57, 9.152, 19.254], [10.682, 3.915, 17.304], [3.848, 1.063, 22.46], [5.831, 1.083, 18.608], [5.673, 6.36, 19.027], [9.212, 0.076, 14.76], [2.099, 2.212, 22.887], [5.594, 7.46, 22.882], [3.922, 9.393, 17.256], [7.338, 8.946, 17.403], [7.341, 6.313, 22.449], [9.022, 3.852, 19.26], [7.339, 5.058, 20.864], [3.952, 0.199, 18.766], [9.094, 8.9, 21.356], [0.348, 1.061, 22.46], [6.582, 5.735, 13.269], [3.973, 1.866, 17.118], [7.574, 9.83, 15.44], [7.35, 2.533, 21.066], [9.09, 7.462, 22.881], [9.163, 1.157, 19.202], [3.618, 6.816, 17.701], [2.092, 8.9, 21.357], [3.842, 7.783, 21.07], [8.85, 6.262, 18.552], [3.168, 6.622, 12.92], [2.093, 5.02, 22.83], [9.098, 2.213, 22.887], [9.221, 9.106, 19.199], [0.342, 6.314, 22.454], [4.52, 9.898, 15.492], [6.694, 6.134, 16.745], [7.502, 3.502, 17.169], [0.971, 1.002, 13.74], [9.942, 3.331, 10.339], [2.719, 6.967, 9.343], [0.734, 6.823, 17.842], [9.335, 7.888, 17.486], [1.907, 8.166, 15.328], [7.946, 0.938, 17.003], [0.509, 9.775, 14.78], [8.839, 7.343, 12.843], [2.771, 8.437, 13.462], [7.066, 8.91, 13.626], [9.738, 1.588, 13.433], [1.861, 2.706, 17.644]]}, "run_times": ["melt and quench of 2 cells with the learned potential PET-MAD, 64 runs (160 atoms): 2,253 to 5,041 s each on 4 vCPUs (AMD EPYC, Intel Xeon).", "r²SCAN relaxation, 128 runs (160 atoms): 98 to 742 s each on 16 vCPUs (AMD EPYC, Intel Xeon).", "HSE06 single point, 4 runs (160 atoms): 437 to 565 s each on 16 vCPUs (AMD EPYC)."]}